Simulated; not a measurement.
{"formula": "VS2F5", "space_group": "P1", "property": "magnetic ground state among collinear orders", "method": {"name": "r²SCAN+U+rVV10 (U = 1 eV on V)", "program": "dft", "known_error": "On oxides and halides with a U in our tests, it told rightly whether a magnet has a net moment or is an antiferromagnet in 158 of 184, missed measured ordered moments by 0.3 μB on average, and gave an order to 10 of 11 that really have none. Its competing phases and elements may have used any of our builds. Put on one zero, their energies agreed within 0.13 meV per atom in nine of ten, but about one magnetic run in fifty ended in another state."}, "notes": ["The moments are spins alone, and a site's is that within a sphere whose radius is about 0.4 of its atom's shortest bond.", "A label such as F1 counts that element's sites, in the structure's order.", "A U can give moments to a compound with one d electron that really has none, as it does the metal SrVO₃, and VO₂, whose ions really pair."], "caution": "Some of these results are doubtful; see the notes after them.", "values": {"magnetic_order": "antiferromagnetic", "net_moment_μB_per_formula_unit": 0.0, "site_moments_μB": {"V": [0.77, -0.77], "F1": [0.04, -0.04], "F2": [0.03, -0.03], "F5": [0.04, -0.04]}}, "structure": {"cell": {"a": 3.857, "b": 5.952, "c": 6.186, "alpha": 71.76, "beta": 74.06, "gamma": 75.18}, "sites": [["V", "1a", 0, 0, 0], ["S", "1a", 0.5135, 0.4983, 0.5061], ["S", "1a", 0.7648, 0.6682, 0.5996], ["F", "1a", 0.1111, 0.6864, 0.0672], ["F", "1a", 0.1152, 0.0607, 0.6925], ["F", "1a", 0.5009, 0.9978, 0.0088], ["F", "1a", 0.8513, 0.9341, 0.3677], ["F", "1a", 0.8778, 0.2956, 0.0249]], "relaxed_in": "r²SCAN+U+rVV10 (U = 1 eV on V)", "starting_structure": "a calculated one from the Alexandria database"}, "ground_state": {"method": "r²SCAN+U+rVV10", "program": "dft", "energy_above_hull_meV_per_atom": 137}, "notes_on_the_results": {"notes": ["By their coarse meshes of k-points, the list's energies can be several meV off.", "Spins are opposed in all of the V–V pairs at 3.86 Å. The pairs that F bridges at over 140° are V–F–V at 3.86 Å (177°), all opposed.", "This is the lowest state found from 12 collinear starts. The list's distances and energies, per V, are from rougher runs with fewer k-points, on the structure relaxed from parallel spins. With the two compared states relaxed and with the full k-points, this state lies 6.6 meV per V below parallel spins. The list leaves out further states, from −1.4 up.", "The electrons with a U may settle in several states, and this is the lowest that a search found in this cell.", "The crystal comes out as a metal with its U, which suits insulators: a U favours moments, and an order of charges or orbitals that would open a gap can be missed."]}}